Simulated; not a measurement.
{"formula": "LiAuS", "space_group": "Fddd", "property": "effective masses", "method": {"name": "r²SCAN without spin–orbit coupling or phonons, as the bare bands' conductivity masses, averaged over each edge's carriers at 300 K", "program": "The DFT code and BoltzTraP2 26.3.1", "known_error": "In our tests against HSE06 with spin–orbit coupling, r²SCAN's mean masses were 8% off for the electrons of 12 semiconductors and 13% off for the holes of nine, which were mostly too light."}, "notes": ["A carrier's mass is the harmonic mean over directions.", "The distance to the next band is the least at one k-point, among the states within 0.1 eV of the edge.", "Spin–orbit coupling on its heavy atoms can change the masses markedly.", "The remaining notes are on the crystal's structure and ground state.", "The gap in r²SCAN is typically 20 to 30% too narrow, by our tests.", "With spin–orbit coupling a gap in r²SCAN is usually too narrow, so it needn't be nearer the real one than the gap without."], "caution": "The crystal's structure or ground state is in some doubt; see the notes after the results.", "values": {"electron_mass_mₑ": 0.24, "electron_masses_by_direction_mₑ": {"along b": 0.18, "along c": 0.2, "along a": 0.43}, "electron_density_of_states_mass_mₑ": 0.25, "effective_density_of_conduction_states_at_300_K_per_cm3": 3e+18, "conduction_bottom_at": "Γ", "distance_to_the_next_conduction_band_eV": 0.69, "hole_mass_mₑ": 0.78, "hole_masses_by_direction_mₑ": {"along b": 0.33, "along a": 1.8, "along c": 3.6}, "hole_density_of_states_mass_mₑ": 1.5, "effective_density_of_valence_states_at_300_K_per_cm3": 4.4e+19, "valence_top_at": "Γ", "distance_to_the_next_valence_band_eV": 0.0}, "structure": {"origin_choice": 2, "cell": {"a": 9.052, "b": 8.986, "c": 11.246}, "sites": [["Li", "16g", 0.125, 0.125, 0.4767], ["Au", "16c", 0, 0, 0], ["S", "16f", 0.125, 0.4123, 0.125]], "relaxed_in": "r²SCAN", "starting_structure": "a measured one from the Crystallography Open Database"}, "ground_state": {"method": "r²SCAN", "program": "dft", "energy_above_hull_meV_per_atom": 0, "magnetic_order": "none"}, "notes_on_the_results": {"notes": ["The remaining notes are on the crystal's structure and ground state.", "Learned potentials relaxed some other structures of this formula and put them higher, and DFT didn't calculate them, so one may still be lower."]}, "run_times": {"this_property": ["r²SCAN single point with band energies (12 atoms, 36 k-points, bands at 48 k-points): 11 s on 4 vCPUs (AMD EPYC).", "r²SCAN single point with band energies, 5 runs (12 atoms, 36 k-points): from 11 s (bands at 256 k-points) to 13 s (bands at 263 k-points) on 16 vCPUs (AMD EPYC), summing to 59 s.", "BoltzTraP2, band interpolation and Boltzmann transport (12 atoms, 3 bands, 800 irreducible k-points): 23 s on 4 vCPUs (AMD EPYC).", "Together these used 18 vCPU-minutes."]}}